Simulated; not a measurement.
{"formula": "AgGa3Al3", "space_group": "P-1", "property": "Bader charges", "method": {"name": "r²SCAN, with Bader's analysis of the density", "program": "our DFT code", "known_error": "In our tests on over 100 crystals, our DFT code's and VASP's mean charges of an element differed by 0.01 e in the median, and by about 0.3 e at most, in perchlorates, where our DFT code's match a calculation with all the electrons."}, "notes": ["Sites are numbered by element in the order of the structure's list, and are given only where an element's atoms differ by 0.05 e or more.", "A Bader charge is not an oxidation state: in a salt it's usually smaller, and in an alloy it also counts how the atoms share the space.", "Our own script averages the atoms' charges, and gives any maximum of the density on a bond between two like atoms of a non-metal or metalloid to those atoms.", "Electrons between the atoms, as in an electride, count as an atom's unless the density has a maximum there."], "structure": {"cell": {"a": 5.031, "b": 7.631, "c": 7.447, "alpha": 60.75, "beta": 70.69, "gamma": 76.99}, "sites": [["Ag", "2i", 0.2273, 0.3077, 0.2979], ["Ga", "2i", 0.2395, 0.0262, 0.1462], ["Ga", "2i", 0.2592, 0.1821, 0.7139], ["Ga", "2i", 0.2618, 0.7356, 0.0042], ["Al", "2i", 0.2485, 0.4622, 0.8576], ["Al", "2i", 0.2529, 0.6023, 0.4273], ["Al", "2i", 0.257, 0.8883, 0.5757]], "relaxed_in": "r²SCAN", "starting_structure": "a calculated one from the Alexandria database"}, "values": {"mean_charges_e": {"Ag": -0.74, "Ga": -0.32, "Al": 0.57}, "charges_of_unlike_sites_e": {"Ga1": -0.21, "Ga2": -0.36, "Ga3": -0.39, "Al1": 0.55, "Al2": 0.52, "Al3": 0.64}, "mean_basin_volumes_Å3": {"Ag": 20.3, "Ga": 18.3, "Al": 14.0}}, "ground_state": {"method": "r²SCAN", "program": "our DFT code", "energy_above_hull_meV_per_atom": 107, "magnetic_order": "none"}, "run_times": {"this_property": ["Our DFT code, r²SCAN single point with Bader charges (14 atoms, 420 k-points): 27 s on 16 vCPUs (AMD EPYC)."]}}